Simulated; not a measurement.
{"formula": "NiVTe", "space_group": "P-3m1", "property": "electric field gradients and quadrupole couplings", "method": {"name": "r²SCAN+rVV10", "program": "our DFT code", "known_error": "In our tests on 74 crystals, none a known magnet or with a U, 83 quadrupole couplings lay typically 10% from the measured ones, but small ones can be far off, and in four salts with nearly degenerate d orbitals Fe's Mössbauer splittings were mostly 1.6 to 3 times too large."}, "notes": ["The gradients are for atoms at rest. Vzz is the tensor's principal value of largest size. A coupling is the size of eQVzz/h, for the isotope's tabulated quadrupole moment Q (Stone, IAEA, INDC(NDS)-0833, 2021).", "Spin–orbit coupling is left out, which can move the gradients at and beside Te. In our tests it moved some heavy elements' by next to nothing, and Bi's in Bi₂Se₃ by over half.", "The gradient at Ni is less sure than the known error says. In our repeats of gradients over 0.3 × 10²¹ V/m² that passed our other checks, our DFT code's and VASP's sizes differed by over a quarter at 17 of 48 sites of Ni and 12 of 44 of Ir, against 4% of all others.", "The remaining notes are on the crystal's structure and ground state.", "r²SCAN+rVV10 can give a metal moments that are too large, or that the real one lacks, and can choose the wrong order."], "caution": "Some of these results are doubtful; see the notes after them.", "values": {"sites": {"Ni": {"Vzz_1e21_V_per_m2": -1.96, "asymmetry": 0.0, "isotope": "61Ni", "quadrupole_coupling_size_MHz": 7.66, "highest_NQR_line_MHz": 3.83}, "V": {"Vzz_1e21_V_per_m2": 6.49, "asymmetry": 0.0, "Vzz_axis": "along c", "isotope": "51V", "quadrupole_coupling_size_MHz": 8.15, "highest_NQR_line_MHz": 1.75}, "Te": {"Vzz_1e21_V_per_m2": -7.17, "asymmetry": 0.0}}}, "structure": {"cell": {"a": 4.072, "c": 7.752}, "sites": [["Ni", "2c", 0, 0, 0.1574], ["V", "2d", "1/3", "2/3", 0.0634], ["Te", "2d", "1/3", "2/3", 0.7054]], "relaxed_in": "r²SCAN+rVV10", "starting_structure": "a calculated one from the Alexandria database"}, "ground_state": {"method": "r²SCAN+rVV10", "program": "our DFT code", "energy_above_hull_meV_per_atom": 157, "magnetic_order": "ferrimagnetic", "kind_of_order_is_decided_in_this_method": false}, "notes_on_the_results": {"notes": ["By Löwdin's projections, V's d orbitals hold 4.03 electrons, and dxy + dx²−y² − (dxz + dyz)/2 − dz² is +0.23, with z along the axis of Vzz. These counts move charge from anions to cations, so they compare only between sites with like neighbours, and to about 0.03 electron. A positive imbalance makes Vzz more positive, but uneven p orbitals, which aren't counted, often outweigh it.", "At Ni and Te, a coarser mesh of k-points may change the gradient by up to a quarter, or by 0.04 × 10²¹ V/m² where it is small.", "The gradients are those of the magnetic state, whose order, uneven filling of the orbitals or slight distortion can give a site a gradient or an asymmetry that the structure's symmetry forbids. Where it makes a site's atoms differ, the largest is given. Vzz runs from +5.62 to +6.49 at V and from −1.96 to −1.39 at Ni. An NQR line leaves out the hyperfine field of that order, which would split it."]}, "run_times": {"this_property": ["Our DFT code, r²SCAN+rVV10 single point with electric field gradients, 2 runs (6 atoms, spin-polarised): 36 s (1,944 k-points) and 3.9 min (4,400 k-points) on 16 vCPUs.", "Our DFT code, r²SCAN+rVV10 single point (6 atoms, 1,152 k-points, spin-polarised): 58 s on 16 vCPUs (Intel Xeon).", "Together these used 87 vCPU-minutes."]}}